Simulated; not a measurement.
{"formula": "K3Zn2F7", "space_group": "I4/mmm", "property": "point defect", "of": {"defect": "S on F's site", "site": ["F", "4e", 0, 0, 0.3083]}, "method": {"name": "HSE06 supercell at one k-point, with the atoms held where r²SCAN left them after a search in PBEsol, and corrected for its size", "program": "VASP 6.6.1, with our DFT code for the band gap and the permittivities, and pydefect 0.10.1 for the correction"}, "notes": ["Only the nearest neighbours are listed, so longer bonds may be left out.", "The remaining notes are on the crystal's structure and ground state.", "The gap of a halide in r²SCAN is typically 25 to 35% too narrow, by our tests."], "caution": "Some of these results are doubtful; see the notes after them.", "values": {"host_band_gap_eV": 6.63, "stable_charges": [2, 1, 0, -1], "transition_levels": [{"charges": "+2/+1", "above_valence_band_eV": 0.13, "below_conduction_band_eV": 6.5}, {"charges": "+1/0", "above_valence_band_eV": 1.97, "below_conduction_band_eV": 4.66}, {"charges": "0/-1", "above_valence_band_eV": 3.31, "below_conduction_band_eV": 3.31}]}, "structure": {"cell": {"a": 4.05, "c": 21.085}, "sites": [["K", "2a", 0, 0, 0], ["K", "4e", 0, 0, 0.1844], ["Zn", "4e", 0, 0, 0.4035], ["F", "2b", 0, 0, 0.5], ["F", "4e", 0, 0, 0.3083], ["F", "8g", 0, 0.5, 0.0949]], "relaxed_in": "r²SCAN", "starting_structure": "a measured one from the Crystallography Open Database"}, "ground_state": {"method": "r²SCAN", "program": "our DFT code", "energy_above_hull_meV_per_atom": 0, "magnetic_order": "none"}, "notes_on_the_results": {"notes": ["Charges from +3 to −1 were calculated, in a supercell of 108 atoms whose images lie 12.1 Å apart. There, at one mean-value k-point, away from Γ, VASP relaxed 24 defect structures with PBEsol, and then, with r²SCAN, the best at each charge that the defect held. A relaxation stops, often at its first step in the second functional, once it is predicted to gain under 4 meV more in the first or 8 meV in the second, and that gain is counted. One that runs out of steps may have up to 50 meV left. The size correction (after Kumagai and Oba) uses a static permittivity of 5.9 to 8.2 by axis. Of three sites it is on the one that is lowest at a charge of −1, by 0.20 and 0.22 eV in PBEsol. Its other charges were started only there, and on another site its levels may differ.", "VASP then ran HSE06 on four of the defect's structures and on the perfect cell, with the atoms held. Those are the states that were stable in r²SCAN or might become so, and the hybrid hasn't tested any other charge. The valence-band top is the perfect cell's highest level, moved by r²SCAN's step from its k-point to the true top, and the gap of 6.6 eV is HSE06's by our DFT code.", "As the Fermi level rises through the gap, the defect's charge goes from +2 to +1, then 0, then −1. (+2/+1) lies 0.13 eV above the valence-band top and 6.50 eV below the conduction-band bottom. (+1/0) lies 1.97 eV above the valence-band top and 4.66 eV below the conduction-band bottom. (0/−1) lies 3.31 eV above the valence-band top and 3.31 eV below the conduction-band bottom.", "Counting from the valence-band top, the study from r²SCAN's energies, in the same gap, has (+2/+1) at 0.76 eV; (+1/0) at 1.76 eV; (0/−1) at 3.36 eV. Not all of that study's levels are settled.", "At a charge of −1, it has 1 Zn at 2.18 Å and 5 K at 2.76 to 2.99 Å, where F had 1 Zn at 2.01 Å and 5 K at 2.61 to 2.87 Å. At a charge of 0, with one unpaired electron and 87% of the atoms' spin on one S, it has 1 Zn at 2.30 Å and 5 K at 2.77 to 3.08 Å, where F had 1 Zn at 2.01 Å and 5 K at 2.61 to 2.87 Å. At a charge of +1, it has 1 F at 1.69 Å, where F had 1 Zn at 2.01 Å and 5 K at 2.61 to 2.87 Å (of which 5 K are now 2.83 to 3.17 Å away and 1 Zn is now 2.27 Å away), and one F atom has moved 2.9 Å off its site. At a charge of +2, with one unpaired electron and 75% of the atoms' spin on one S, it has 1 F at 1.64 Å, where F had 1 Zn at 2.01 Å and 5 K at 2.61 to 2.87 Å (of which 5 K are now 2.95 to 3.27 Å away and 1 Zn is now 2.28 Å away), and one F atom has moved 2.9 Å off its site.", "At a charge of +2, HSE06 leaves a force of 1.4 eV/Å, net of any in the perfect cell, on an atom, so that state might gain up to some tenths of an eV by relaxing.", "That near the valence-band top, and at so high a charge, (+2/+1) may not lie in the gap at all, given the error of the correction for the cell's size.", "In the study in r²SCAN, the last hole at a charge of +2 is bound hardly more deeply, if at all, than one that traps itself in the perfect crystal, which gains 0.93 eV with its self-interaction avoided. So it may belong or pass to the host, and that charge may not be stable. HSE06 often makes so wide a gap too narrow, by a few tenths of an eV or, in the widest, by over 2 eV, so levels may lie further from one edge or both than is given, and one just inside the true gap may be missed."], "on_the_method": {"known_error": "Only two deep acceptors' levels were checked, which were 0.06 and 0.13 eV deeper than measured."}}, "run_times": {"this_property": ["Our DFT code, r²SCAN single point (12 atoms, 64 k-points): 5 s on 4 vCPUs (Intel Xeon 6975P-C).", "Our DFT code, HSE06 single point with band energies (12 atoms, 49 k-points, bands at 2 k-points): 28 s on 16 vCPUs (AMD EPYC).", "Our DFT code, r²SCAN single point with band energies (12 atoms, 147 k-points, bands at 4 k-points): 5 s on 4 vCPUs (Intel Xeon 6975P-C).", "Our DFT code, r²SCAN DFPT Γ-point phonons, permittivity and Born charges with their ground state (12 atoms, 64 k-points, further k-points of its own for the field's response): 53 s on 4 vCPUs (Intel Xeon 6975P-C).", "pydefect, finite-size charge corrections, 28 runs: 2 to 4 s each on 4 vCPUs (AMD EPYC), summing to 77 s.", "Its runs, timed or not, include those on the perfect crystal, and the semilocal search for the defect's structures."]}}